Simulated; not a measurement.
{"formula": "CrNb2Te6", "space_group": "C2/m", "property": "electric field gradients and quadrupole couplings", "method": {"name": "r²SCAN+rVV10", "program": "dft", "known_error": "In our tests on 74 crystals, none a known magnet or with a U, 83 quadrupole couplings lay typically 10% from the measured ones, but small ones can be far off, and in four salts with nearly degenerate d orbitals Fe's Mössbauer splittings were mostly 1.6 to 3 times too large."}, "notes": ["The gradients are for atoms at rest. Vzz is the tensor's principal value of largest size. A coupling is the size of eQVzz/h, for the isotope's tabulated quadrupole moment Q (Stone, IAEA, INDC(NDS)-0833, 2021). A site's number counts its element's sites in the structure's order.", "Spin–orbit coupling is left out, which can move the gradients at and beside Te. In our tests it moved some heavy elements' by next to nothing, and Bi's in Bi₂Se₃ by over half.", "The gradients are those of the magnetic state, whose order, uneven filling of the orbitals or slight distortion can give a site a gradient or an asymmetry that the structure's symmetry forbids. Where it makes a site's atoms differ, the largest is given. An NQR line leaves out the hyperfine field of that order, which would split it.", "The remaining notes are on the crystal's structure and ground state.", "r²SCAN+rVV10 can give a metal moments that are too large, or that the real one lacks, and can choose the wrong order."], "caution": "Some of these results are doubtful; see the notes after them.", "structure": {"cell": {"a": 14.587, "b": 3.747, "c": 9.273, "beta": 106.91}, "sites": [["Cr", "2a", 0, 0, 0], ["Nb", "4i", 0.3196, 0, 0.6459], ["Te", "4i", 0.0295, 0, 0.3042], ["Te", "4i", 0.3203, 0, 0.3464], ["Te", "4i", 0.3608, 0, 0.9657]], "relaxed_in": "r²SCAN+rVV10", "starting_structure": "a calculated one from the Alexandria database"}, "values": {"sites": {"Cr": {"Vzz_1e21_V_per_m2": 1.36, "asymmetry": 0.18, "isotope": "53Cr", "quadrupole_coupling_size_MHz": 4.95, "highest_NQR_line_MHz": 2.49}, "Nb": {"Vzz_1e21_V_per_m2": 5.39, "asymmetry": 0.96, "Vzz_axis": "along b", "isotope": "93Nb", "quadrupole_coupling_size_MHz": 41.7, "highest_NQR_line_MHz": 6.4}, "Te1": {"Vzz_1e21_V_per_m2": 7.1, "asymmetry": 0.98}, "Te2": {"Vzz_1e21_V_per_m2": -5.97, "asymmetry": 0.41}, "Te3": {"Vzz_1e21_V_per_m2": -7.12, "asymmetry": 0.76}}}, "ground_state": {"method": "r²SCAN+rVV10", "program": "dft", "energy_above_hull_meV_per_atom": 37, "magnetic_order": "antiferromagnetic", "kind_of_order_is_decided_in_this_method": false}, "notes_on_the_results": {"notes": ["By Löwdin's projections, Nb's d orbitals hold 4.26 electrons, and dxy + dx²−y² − (dxz + dyz)/2 − dz² is +0.12, with z along the axis of Vzz. These counts move charge from anions to cations, so they compare only between sites with like neighbours, and to about 0.03 electron. A positive imbalance makes Vzz more positive, but uneven p orbitals, which aren't counted, often outweigh it.", "At Cr, Te1, Te2 and Te3, a coarser mesh of k-points may change the gradient by up to a quarter, or by 0.04 × 10²¹ V/m² where it is small.", "Where the asymmetry is near 1, Vzz's sign and axis say little.", "The remaining notes are on the crystal's structure and ground state.", "The magnetic order is undecided, since the lowest states are too close to rank with confidence."]}, "run_times": {"this_property": ["r²SCAN+rVV10 single point with electric field gradients, 2 runs (18 atoms, spin-polarised): 79 s (225 k-points) and 1.9 min (432 k-points) on 16 vCPUs (AMD EPYC).", "r²SCAN+rVV10 single point (18 atoms, 216 k-points, spin-polarised): 1.7 min on 16 vCPUs (AMD EPYC).", "Together these used 80 vCPU-minutes."]}}